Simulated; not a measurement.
{"step": "Al(CH3)3* → Al(CH3)2* + CH3*", "covered_by": "hfac*, 3 in the cell, or 1.7 a nm²", "abbreviations": {"hfac": "hexafluoroacetylacetonate, C5HO2F6"}, "face": "Rh(211)", "about": "Part of a network of reactions for the thermal atomic layer deposition of Rh on itself. The slab was cut from the crystal at rev-vdW-DF2's lattice (a = 3.811 Å), and is 8.4 Å thick, with its lowest 50% of atoms held. It has (111) terraces three atoms wide, between (100) steps. In rev-vdW-DF2's tests of this slab with Cl, CO and an adatom, a finer k-mesh than the energies' moved an energy of adsorption by up to 0.02 eV (1.3%), a wider cell (where the site was the same) by 0.006 eV (0.4%), and more held layers by 0.03 eV (1.7%), where the percentages are of those energies' mean size. The clean slab has no moment in rev-vdW-DF2, but r²SCAN+rVV10 has a magnetic state that is 2 meV an atom lower, which isn't used.", "method": "Plane-wave PAW DFT in our DFT code. rev-vdW-DF2 made the structures and vibrations, from starts that learned potentials proposed, and r²SCAN+rVV10, optB88-vdW and RPBE are single points on those structures. optB88-vdW is close kin to rev-vdW-DF2, so their agreement shows little. RPBE has no dispersion, so it binds large fragments too weakly, to the slab and to each other. A star marks what is adsorbed. Energies are electronic, with no zero-point energy unless they say so. PET-MAD ran with D3 dispersion. The slab is Rh120, with its lowest 60 atoms held, in a cell of 1.78 nm² by 27.5 Å, with a dipole correction. Its k-mesh is 2×2 shifted for structures and 2×2 shifted for energies, which are extrapolated from a Gaussian smearing of 0.2 eV. Each energy had a search for lower electronic states. rev-vdW-DF2's also tested for a magnet, and the other methods have spin only where it found one. In a bond or a structure the slab's atoms are marked (s) and the layer's (l), and z is from the slab's highest atom under the layer alone. Atoms count as bonded within 1.22 times the sum of their covalent radii plus 0.1 Å, and hollows of different stacking aren't told apart. Wavenumbers are with the slab held still, so by the reduced mass the stretch of a bond to one of its atoms is too low, by up to about half where that atom is much the lighter. The layer is held still too, so the stretch of a heavy atom's bond to one of its light atoms can be several times too low. The layer's copies are spectators, and whatever the equation names is added to them. Every structure has that same count, which stay whole on the slab but are arranged anew, and its energy is taken against the layer alone, as its own search arranged it, which needn't be the lowest way. What is added can squeeze the spectators into the rest of a small cell, which can cost more than on a wide face at this coverage. Only a metal atom that is added, bare or in a complex, may bond to spectators, and not if one of its ligands is their like. Any other bond to one counts as another species, and so as another step. Whether such a layer would form, or last at a process's temperature, isn't tested here. Each reactant and product is at its lowest found, in a cell of its own with the whole layer. But Al(CH3)3* was sought by landing the free molecule, so a lower form may lie behind a barrier. A path may pass through such a form, and the values still count from the given one.", "the_layer_alone_in_rev-vdW-DF2": {"copies_by_their_bonds": {"C to 1 Rh (×2); O to 1 Rh (×2)": 3}}, "search": "The learned potential PET-MAD began 18 scans and 40 guesses with the bonds half made, tried tops in 80 further arrangements of the spectators, and refined the lowest. DFT tried 3 of its lowest paths, and a lower one may exist. Moves between sites, of the spectators too, are taken to be faster than the step.", "known_errors": ["Against 15 barriers of small molecules on Ru, Rh, Ir and NiAl, derived from measurements (three are those of functionals that match molecular beams, one of them RPBE), the mean absolute error was 0.41 eV (46% of the mean size) in rev-vdW-DF2, 0.50 (55%) in r²SCAN+rVV10, 0.35 (39%) in optB88-vdW and 0.16 (18%) in RPBE. On average rev-vdW-DF2 put the 7 from the gas 0.56 eV (77%) too low, the 5 splittings on the surface 0.29 eV (31%) too low and the 3 recombinations 0.28 eV (22%) too high. In rev-vdW-DF2, 29 differences between them of over 0.2 eV (0.87 on average) were 58% off, and 86% had the right sign. So rev-vdW-DF2 missed our pass mark (0.2 eV and 25%, with differences under 50% off and 85% right in sign). RPBE met it. Trends between faces are barely tested. No measured case had a halogen, a precursor or a large ligand, or was on Mo or a silicide.", "In all 26 whole reactions that were checked against tabulated enthalpies (of metal halides, carbonyls and RuO₄), all four methods put the way from the gaseous precursor to the film too far uphill, by a mean 1.6 to 1.9 eV a molecule (47% to 57% of the mean size). Their spread doesn't show this error, and how it's shared among the steps is unknown.", "That check is of clean faces. Among spectators only two values were checked, water's binding among O on Ru and CO's barrier to burning among O on Rh (with 0.44 of a layer, against the measured 0.5), and the mean absolute error was 0.18 eV (20% of the mean size) in rev-vdW-DF2, 0.33 (37%) in r²SCAN+rVV10, 0.18 (21%) in optB88-vdW and 0.27 (30%) in RPBE. These are too few for a pass.", "A lower arrangement may exist. A fragment that is no step's reactant has seldom had such a start.", "Of 161 random states and tops on covered faces, a search twice as long from another seed found one lower by over 0.1 eV for 29 (18%), by 1.12 eV at most, and only a higher one for 25. It found one for 1 of the 2 that had none.", "In 14 random cases with no spin in the narrower cells, VASP's r²SCAN+rVV10 gave the saddles' heights over their two ends within 0.008 eV of this program's on average (1.0% of their mean size), and 0.04 eV at worst."], "outcome": "The top is a saddle that was converged on DFT's forces, with a negative curvature along its mode. DFT relaxations from its two sides gave the structures before and after it. Those could stop at 0.05 eV/Å, so either may be a shelf and no true minimum.", "top_above_the_reactants_eV": {"covered": {"rev-vdW-DF2": 0.5, "r²SCAN+rVV10": 0.63, "optB88-vdW": 0.37, "RPBE": 0.41, "range": "0.26 eV, 54% of their mean size (0.26 eV without RPBE)"}}, "top_above_the_free_molecule_eV": {"covered": {"rev-vdW-DF2": -1.79, "r²SCAN+rVV10": -2.39, "optB88-vdW": -1.76, "RPBE": 0.9, "range": "3.29 eV, 192% of their mean size (0.63 eV without RPBE)", "signs": "differ, but only by RPBE's"}}, "entrance": "PET-MAD pressed the molecule through the layer onto the slab and lifted it off in several ways, and DFT relaxed only the highest point of the lowest one or two, with the height of its centre held and springs that keep its bonds from stretching far, which can raise it. A point whose layer then moved by over 0.8 Å is passed over, so the easiest way in may be lower. It lay 5.8 Å from the slab, and at -0.12 eV against the free molecule in rev-vdW-DF2. So no clear barrier over the gas was seen, but the potential may hide one further in. The layer moved by up to 0.7 Å in that relaxation, so a point further in may lie higher.", "rates": {"about": "By transition-state theory, at kT/h over the highest in free energy of the top and the two sides, with no tunnelling, diffusion or count of equivalent paths. Where two fragments meet, a constant is per site, and is to be multiplied by both coverages. The adsorbate's atoms vibrate harmonically on a rigid slab, with imaginary modes and those under 50 cm⁻¹ raised to that, which understates the entropy of what is loosely bound. They leave out the layer's own vibrations and the entropy of its arrangements. The products apart have no energy here, so no rise to them is counted.", "°C": [200, 300, 400], "forward": {"rev-vdW-DF2_zero_point_change_to_the_top_eV": 0.0, "rev-vdW-DF2_prefactor_over_the_top_at_300_°C_per_s": "1.3e+13", "log10_rate_constant_per_s": {"rev-vdW-DF2": [7.8, 8.8, 9.4], "r²SCAN+rVV10": [6.4, 7.6, 8.5], "optB88-vdW": [9.2, 9.9, 10.4], "RPBE": [8.7, 9.5, 10.1], "range": [2.8, 2.3, 1.9], "range_without_RPBE": [2.8, 2.3, 1.9]}}, "from_the_gas": {"about": "Of an ideal gas that is trapped at every collision, and then either leaves or takes this step, on 15 sites a nm². It assumes a free way to where the path begins, which may be a ready hole in the layer, so the real chance may be orders of magnitude lower.", "collisions_per_site_and_s_at_10_Pa": [9500.0, 8600.0, 8000.0], "log10_chance_per_collision_if_the_way_in_is_free": {"rev-vdW-DF2": [0.0, 0.0, 0.0], "r²SCAN+rVV10": [0.0, 0.0, 0.0], "optB88-vdW": [0.0, 0.0, 0.0], "RPBE": [-17.4, -15.5, -14.2], "range": [17.4, 15.5, 14.2], "range_without_RPBE": [0.0, 0.0, 0.0]}}}, "in_rev-vdW-DF2": {"apart": {"Al(CH3)3*": "Al to 5 Rh; C to 1 Rh (×3)", "CH3*": "C to 2 Rh; H to 1 Rh"}, "along_the_path": {"before": {"eV_against_the_top_on_the_structures_mesh": -0.33, "parting_Al1–C6_Å": 2.38, "bonded": "Al to 5 Rh; C to 1 Rh (×3)"}, "top": {"eV_against_the_top_on_the_structures_mesh": 0.0, "parting_Al1–C6_Å": 3.31, "bonded": "Al to 4 Rh; C to 1 Rh (×2)"}, "after": {"eV_against_the_top_on_the_structures_mesh": -0.34, "parting_Al1–C6_Å": 4.52, "bonded": "Al to 5 Rh; C to 1 Rh (×3)"}}, "at_the_top": {"bonds_to_the_slab_Å": {"Al1–Rh(s)": [2.41, 2.57, 2.71, 2.98], "C2–Rh(s)": [2.17], "C6–Rh(s)": [2.07]}, "own_bonds_Å": {"Al1–C2": 2.23, "Al1–C10": 1.98}, "bader_charge_e": 1.0, "bader_charges_e": {"Al1": 2.04, "C2": -0.46, "C6": -0.17, "C10": -0.7}, "work_function_eV": {"the_layer_alone": 5.8, "with_it": 5.64}, "wavenumbers_cm-1": "51i 100 118 137 140 159 160 212 232 247 324 344 400 458 599 610 621 644 664 697 718 1125 1153 1194 1354 1364 1374 1374 1388 1417 2911 2932 2940 2998 3010 3026 3037 3053 3058", "to_the_nearest_spectators_Å": ["H12–H(l) 2.16", "H4–O(l) 2.24", "H4–O(l) 2.25"], "structure_Å": "Al1 0.00 0.00 0.83; C2 -1.49 -1.11 2.08; H3 -0.62 -1.77 2.25; H4 -2.36 -1.68 2.39; H5 -1.43 -0.23 2.75; C6 -1.95 2.53 1.70; H7 -2.77 2.87 2.35; H8 -1.43 1.69 2.18; H9 -1.24 3.35 1.52; C10 1.18 0.40 2.37; H11 1.51 -0.58 2.77; H12 2.08 0.96 2.09; H13 0.65 0.94 3.17; Rh(s) -0.26 -0.38 -1.53; Rh(s) 1.66 1.40 -0.79; Rh(s) 2.15 -1.25 -0.80; Rh(s) -2.32 -0.81 0.10; Rh(s) -2.89 1.88 -0.02; H(l) 3.09 2.74 2.75; O(l) -4.19 -1.67 1.10; O(l) -2.22 -3.88 1.93"}}, "notes": ["On the clean face's lowest proposed path DFT found no saddle, as it only falls towards the products, so there is no top to compare.", "Some of the clean face's values are from a cell of another width.", "In RPBE the reactant lies above the free molecule at this structure, so barriers and rates from that state mean little there."], "doubts": ["Some of these results are doubtful; see the notes after them."], "notes_on_the_results": {"doubts": ["In rev-vdW-DF2 1 of 6 starts of Al(CH3)3* didn't stay as they were. The lowest of those became Al(CH3)2* + CH3*, 0.22 eV above the given state, which may be short-lived.", "On PET-MAD 8 of 56 starts of Al(CH3)3* broke up, so it may split where it reaches the slab, as most of those starts put it in a ready hole in the layer. Its state is only the lowest that stayed whole.", "In rev-vdW-DF2 3 of 5 starts of Al(CH3)3* on the clean face didn't stay as they were. The lowest of those became Al(CH3)* + 2 CH3*, 1.49 eV below the given state, which may be short-lived.", "On PET-MAD 56 of 112 starts of Al(CH3)3* on the clean face broke up, so it may split as it lands. Its state is only the lowest that stayed whole."]}, "run_times": ["a search for a fragment's layers with the learned potential PET-MAD (218 atoms): 7,872 s on 16 vCPUs (AMD EPYC).", "anneals by molecular dynamics, and relaxations with a learned potential, and not DFT (162 atoms): 142 s on one shared H100.", "relaxations with a learned potential, and not DFT (162 atoms): 3 s on one shared H100.", "rev-vdW-DF2 relaxation of a slab in our DFT code, 5 runs (162 atoms): 321 to 812 s each on 16 vCPUs (AMD EPYC).", "rev-vdW-DF2 single point on a slab in our DFT code, with a search for lower electronic states, 3 runs (162 to 175 atoms): 86 to 1,761 s each on 16 vCPUs (AMD EPYC, Intel Xeon).", "a search for a fragment's poses with the learned potential PET-MAD (133 atoms): 3,370 s on 16 vCPUs (Intel Xeon).", "a search for a step's saddles with the learned potential PET-MAD, 2 runs (133 to 175 atoms): 1,605 to 5,394 s each on 16 vCPUs (AMD EPYC, Intel Xeon).", "a search for a fragment's poses among spectators with the learned potential PET-MAD (175 atoms): 2,243 s on 16 vCPUs (AMD EPYC).", "rev-vdW-DF2 search for a saddle and its ends in our DFT code, with the learned potential PET-MAD choosing the steps (175 atoms): 5,824 s on 16 vCPUs (Intel Xeon).", "r²SCAN+rVV10 single point on a slab in our DFT code, with a search for lower electronic states, 2 runs (162 to 175 atoms): 466 to 538 s each on 16 vCPUs (AMD EPYC).", "optB88-vdW single point on a slab in our DFT code, with a search for lower electronic states, 2 runs (162 to 175 atoms): 151 to 161 s each on 16 vCPUs (AMD EPYC).", "RPBE single point on a slab in our DFT code, with a search for lower electronic states, 2 runs (162 to 175 atoms): 92 to 217 s each on 16 vCPUs (AMD EPYC, Intel Xeon).", "rev-vdW-DF2 force constants of an adsorbate by finite differences in our DFT code, 3 runs (175 atoms): 1,564 to 7,064 s each on 16 vCPUs (AMD EPYC, Intel Xeon)."]}